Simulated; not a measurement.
{"formula": "Pt6AuIn", "space_group": "P4/mmm", "property": "Bader charges", "method": {"name": "r²SCAN, with Bader's analysis of the density", "program": "our DFT code", "known_error": "In our tests on over 100 crystals, our DFT code's and VASP's mean charges of an element differed by 0.01 e in the median, and by about 0.3 e at most, in perchlorates, where our DFT code's match a calculation with all the electrons."}, "notes": ["Sites are numbered by element in the order of the structure's list, and are given only where an element's atoms differ by 0.05 e or more.", "A Bader charge is not an oxidation state: in a salt it's usually smaller, and in an alloy it also counts how the atoms share the space.", "Our own script averages the atoms' charges, and gives any maximum of the density on a bond between two like atoms of a non-metal or metalloid to those atoms.", "Electrons between the atoms, as in an electride, count as an atom's unless the density has a maximum there.", "The values leave out spin–orbit coupling."], "structure": {"cell": {"a": 3.99, "c": 8.032}, "sites": [["Pt", "1a", 0, 0, 0], ["Pt", "1b", 0, 0, 0.5], ["Pt", "4i", 0, 0.5, 0.2507], ["Au", "1c", 0.5, 0.5, 0], ["In", "1d", 0.5, 0.5, 0.5]], "relaxed_in": "r²SCAN", "starting_structure": "a calculated one from the Alexandria database"}, "values": {"mean_charges_e": {"Pt": -0.21, "Au": 0.06, "In": 1.19}, "charges_of_unlike_sites_e": {"Pt1": -0.06, "Pt2": -0.35, "Pt3": -0.21}, "mean_basin_volumes_Å3": {"Pt": 16.6, "Au": 15.7, "In": 12.5}}, "ground_state": {"method": "r²SCAN", "program": "our DFT code", "energy_above_hull_meV_per_atom": 36, "magnetic_order": "none"}, "run_times": {"this_property": ["Our DFT code, r²SCAN single point with Bader charges (8 atoms, 648 k-points): 28 s on 4 vCPUs (Intel Xeon)."]}}